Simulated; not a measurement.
{"formula": "PdIrTeO6", "space_group": "P-31c", "property": "a calculation that gave no result", "of": {"calculation": "magnetocrystalline anisotropy", "settings": {"functional": "r2SCAN", "self-consistent": false}}, "method": {"name": "magnetocrystalline anisotropy, for the crystal as relaxed in r²SCAN", "program": "dft"}, "notes": ["The remaining notes are on the crystal's structure and ground state.", "Without a U, r²SCAN can turn an insulating oxide or halide with moments into a metal.", "r²SCAN can give a metal moments that are too large, or that the real one lacks, and can choose the wrong order."], "structure": {"cell": {"a": 5.199, "c": 9.028}, "sites": [["Pd", "2b", 0, 0, 0], ["Ir", "2c", "1/3", "2/3", 0.25], ["Te", "2d", "2/3", "1/3", 0.25], ["O", "12i", -0.0039, 0.3583, 0.1322]], "relaxed_in": "r²SCAN", "starting_structure": "a calculated one from the Alexandria database"}, "ground_state": {"method": "r²SCAN", "program": "dft", "energy_above_hull_meV_per_atom": 86, "magnetic_order": "ferrimagnetic"}, "notes_on_the_results": {"notes": ["The anisotropy is not settled, since the spins' response to spin–orbit coupling could not be solved.", "The remaining notes are on the crystal's structure and ground state.", "Spin–orbit coupling takes the ground state's density of states at the Fermi level from 0.34 to 0.26 per eV per atom."]}, "run_times": {"this_calculation": ["r²SCAN single point with force-theorem magnetic anisotropy, stopped by an error (18 atoms, 196 k-points, spin-polarised): 36 s on 16 vCPUs (AMD EPYC)."]}}